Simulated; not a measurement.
{"formula": "Ag2Te3S", "space_group": "Cc", "property": "spin–orbit splittings at the band edges", "method": {"name": "r²SCAN with spin–orbit coupling", "program": "dft", "known_error": "In our tests on 11 semiconductors with no atom heavier than tellurium, r²SCAN's split-off energies were typically 5% under the measured ones (in Carrier and Wei, arXiv:cond-mat/0403409), while its gaps are usually too narrow, and its spin splittings have had only one test against measurement (Sakano et al., arXiv:1205.3005)."}, "notes": ["The bands, and so the gap, were made self-consistent with spin–orbit coupling, with no atom moved.", "The remaining notes are on the crystal's structure and ground state.", "r²SCAN+rVV10 puts Cu's and Ag's filled d levels too high, so such a compound's gap is typically 0.6 to 1.1 eV too narrow, and can close."], "caution": "The crystal's structure or ground state is in some doubt; see the notes after the results.", "values": {"r²SCAN_gap_without_the_coupling_eV": 0.07, "r²SCAN_gap_with_the_coupling_eV": 0.0}, "structure": {"cell": {"a": 7.32, "b": 12.256, "c": 8.227, "beta": 122.02}, "sites": [["Ag", "4a", 0, 0.0078, 0], ["Ag", "4a", -0.0483, 0.34, 0.4839], ["Te", "4a", 0.4309, 0.3541, 0.2042], ["Te", "4a", 0.4284, 0.3169, 0.723], ["Te", "4a", 0.4632, 0.1508, 0.4978], ["S", "4a", 0.4258, 0.0025, 0.1638]], "relaxed_in": "r²SCAN+rVV10", "starting_structure": "a calculated one from the Open Quantum Materials Database"}, "ground_state": {"method": "r²SCAN+rVV10", "program": "dft", "energy_above_hull_meV_per_atom": 50, "magnetic_order": "none"}, "notes_on_the_results": {"notes": ["With the coupling any gap is under 0.05 eV in this functional, so there are no band edges to tell of.", "HSE06 with the coupling keeps a gap, of 0.32 eV.", "The remaining notes are on the crystal's structure and ground state.", "The crystal's relaxation moved far from the starting structure."]}, "run_times": {"this_property": ["r²SCAN single point, 2 runs (12 atoms): 16 s (32 k-points) and 43 s (135 k-points) on 4 vCPUs (AMD EPYC).", "r²SCAN single point with band energies, 2 runs (12 atoms, 84 k-points): 18 s (bands at 40 k-points) and 30 s (bands at 131 k-points) on 16 vCPUs (AMD EPYC).", "r²SCAN single point with band energies (12 atoms, 84 k-points, bands at 20 k-points): 39 s on 4 vCPUs (AMD EPYC).", "r²SCAN+SOC single point with band energies (12 atoms, 60 k-points, with a search for the band edges over many further k-points): 95 s on 16 vCPUs (AMD EPYC).", "Together these used 45 vCPU-minutes."]}}